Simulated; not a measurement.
{"property": "XPS core-level shifts at a defect", "host": "β-Si₃N₄", "formula": "Si3N4", "space_group": "P6_3/m", "defect": "Mg on a site of Si next to P on a site of Si", "symbol": "Mg_Si–P_Si(-1)", "charge": -1, "series": ["Core-level shifts of P in β-Si₃N₄", "Core-level shifts of Mg in β-Si₃N₄", "Core-level shifts of the host's atoms around a guest on a site of Si next to P on a site of Si in β-Si₃N₄"], "method": "Every value is calculated by DFT, and not measured, in the plane-wave PAW program VASP 6.6.1. The cell has 168 sites, on a lattice from r²SCAN in our DFT code, with one mean-value k-point, a cutoff of 410 eV and the PAW files Mg_GW, N, P_GW and Si_GW. The start is the lowest state of this charge in an earlier search of many sites, shapes and spins, in r²SCAN and HSE06. Its relaxation is in the meta-GGA r²SCAN, as a closed shell. That state's bonds, charges and core levels are used to choose at most three atoms, within 5.5 Å of the defect. On that structure, r²SCAN, the screened hybrid HSE06 and the GGA PBEsol give each one's binding energy as the difference of two total energies (ΔSCF), without and with a whole core hole. Its electron leaves the cell, the valence electrons relax, and the atoms and the other core electrons are held. The hole has no spin, and there is no spin–orbit coupling. Such an energy holds a constant of the PAW file, so only its shift is given, from a reference in the same supercell. Our own code aligns each cell with the perfect one by its far atoms' core levels, and takes out the potential of a charged defect's images, as Kumagai and Oba's point charges (Phys. Rev. B 89, 195205) in the crystal's calculated static permittivity. Bader charges are from critic2, with the smooth valence density summed in the whole density's basins, so they can differ from all-electron ones. The warm-ups start from neutral atoms' density, which in a charged cell draws a harmless warning from VASP's mixer (BRMIX).", "definitions": "A positive shift is to a higher binding energy. It's that between two peaks of one sample, with one Fermi level, in the limit of few defects. A defect that moves the Fermi level also moves all the peaks together, which isn't counted. A charged defect's own potential is counted, with no screening by free carriers or by a nearby defect of the other sign. The initial-state part is from the Kohn–Sham core level in the ground state, and the screening part is the rest, which is negative where the electrons screen the hole better than at the reference. The final state is the one that an SCF with a closed shell reached, and there are no satellites, widths or intensities. Few atoms lie beside a dilute defect, so a shift doesn't show that its peak could be seen. A small v is a vacancy.", "lab_check": "This method missed its lab check, whose mark was a mean miss of 25%. On 36 shifts of a host's atom with one or two known bonds changed, r²SCAN's mean miss was 0.63 eV, or 56% of the measured shifts' mean size (59% in HSE06 and 52% in PBEsol). Of the 34 that were measured at 0.3 eV or more, it gave 33 the right sign and 1 almost no shift, but it gave the smaller shift of Si–H in silicon the wrong sign. All are lines of O, C, Si, Ge or As, so no metal's line was checked, and none was measured at a lone defect in a bulk crystal. They are of the same bond at a surface, at an interface or in a film, where its strain, screening and charge differ. Our shift was too large in 13 of the 14 where our defect was charged (mostly O–H), and too small in 15 of the 22 where it was neutral. On 6 shifts between two forms of a guest, mostly in heavily doped or implanted samples, r²SCAN's mean miss was 2.55 eV (89%), with every sign right. Most of that miss is from two shifts in SiO₂ between forms of opposite charge, which it made about 2.5 times too large.", "known_error": "In our tests in r²SCAN, a cell about twice as large moved 35 shifts at 16 charged defects by a mean 0.02 eV (1.5% of their mean size) and at most 0.08, and 12 shifts at 6 neutral ones by a mean 0.04 eV (6%) and at most 0.15, at a deep defect in silicon. A cutoff of 600 eV with harder PAW files for the light elements moved 20 shifts by a mean 0.01 eV (0.7%). Like atoms' core levels in the perfect cells differ by up to 0.04 eV, and mostly by under 0.01, so a shift of under 0.1 eV means little. Searching 61 defects again, with three times the random moves, found a lower state at 7 of their 183 stable charges (4%).", "notes": ["In our tests on a few gas molecules, the frozen core of this PAW file for P made P 2p shifts about 8% larger than all-electron ΔSCF's in PySCF.", "In our test on one pair of gas molecules, the frozen core of this PAW file for Mg made the Mg 2p shift 13% larger than all-electron ΔSCF's in PySCF."], "lines": [{"line": "P 2p", "atom": "P1", "which": "the defect's own P", "neighbours_in_r²SCAN": "4 N at 1.57 to 1.68 Å", "Bader_charge_in_r²SCAN_e": 3.47, "against": "the line of P_Si(+1) in the same crystal", "shift_eV": {"r²SCAN": -1.42, "HSE06": -1.43, "PBEsol": -1.38}, "agreement_between_methods": "The three methods agree on the sign. They span 0.05 eV, or 4% of their mean size.", "parts_in_r²SCAN_eV": {"initial_state": -1.45, "screening": 0.03}, "alignment_and_images_included_in_r²SCAN_eV": -0.87, "reference_sites_in_r²SCAN": [{"neighbours": "4 N at 1.65 to 1.66 Å", "Bader_charge_e": 3.45}]}, {"line": "Mg 2p", "atom": "Mg2", "which": "the defect's own Mg", "neighbours_in_r²SCAN": "4 N at 1.93 to 1.98 Å", "Bader_charge_in_r²SCAN_e": 1.61, "against": "the line of Mg_Si(-2) in the same crystal", "shift_eV": {"r²SCAN": 0.73, "HSE06": 0.73, "PBEsol": 0.71}, "agreement_between_methods": "The three methods agree on the sign. They span 0.02 eV, or 3% of their mean size.", "parts_in_r²SCAN_eV": {"initial_state": 0.72, "screening": 0.01}, "alignment_and_images_included_in_r²SCAN_eV": 0.43, "reference_sites_in_r²SCAN": [{"neighbours": "4 N at 1.94 to 1.95 Å", "Bader_charge_e": 1.61}]}, {"line": "N 1s", "atom": "N3", "which": "the N whose bonds the defect changes most, or one of several such, which is on or near a site of its own, 1.6 Å from the nearest part of the defect", "neighbours_in_r²SCAN": "1 P at 1.57 Å, 1 Si at 1.70 Å and 1 Mg at 1.98 Å", "Bader_charge_in_r²SCAN_e": -2.22, "against": "the line of N on the same kind of site in the perfect crystal", "shift_eV": {"r²SCAN": -0.92, "HSE06": -0.95, "PBEsol": -0.9}, "shift_from_the_mean_line_of_all_its_sites_eV": {"r²SCAN": -0.82, "HSE06": -0.85, "PBEsol": -0.81}, "agreement_between_methods": "The three methods agree on the sign. They span 0.05 eV, or 5% of their mean size.", "parts_in_r²SCAN_eV": {"initial_state": -0.98, "screening": 0.06}, "alignment_and_images_included_in_r²SCAN_eV": -0.45, "reference_sites_in_r²SCAN": [{"is_this_atom's": true, "share": 0.75, "neighbours": "3 Si at 1.73 to 1.74 Å", "Bader_charge_e": -2.31, "shift_from_the_mean_eV": 0.1}, {"share": 0.25, "neighbours": "3 Si at 1.73 Å", "Bader_charge_e": -2.31, "shift_from_the_mean_eV": -0.3}]}], "structure_in_r²SCAN": {"shape": "One P lies on a 4-fold site of Si, with 4 N at 1.57 to 1.68 Å. One Mg lies on a 4-fold site of Si, with 4 N at 1.93 to 1.98 Å. Those two atoms are 2.94 Å apart.", "largest_force_eV_per_Å": 0.02, "triplet_above_the_closed_shell_at_this_structure_and_k_point_eV": 5.13, "nearest_and_most_shifted_atoms": {"columns": "atom, x, y and z (Å from the defect's middle), Bader charge (e), and initial-state shift (eV; Mg 2p, N 1s, P 2p and Si 2p) from its own site in the perfect crystal, or for one of the defect's own atoms from its reference", "rows": ["P1 -0.036 -0.013 1.472 +3.47 -1.45", "Mg2 0.036 0.013 -1.472 +1.61 +0.72", "N3 -0.021 0.980 0.257 -2.22 -0.98", "N4 -0.074 0.865 2.901 -2.25 +0.40", "N5 1.298 -1.031 1.469 -2.23 +0.53", "N6 -1.372 -1.035 1.457 -2.25 +0.40", "N7 1.529 -1.213 -1.438 -2.28 -2.22", "N8 0.013 1.023 -3.119 -2.29 -2.27", "N9 -1.527 -1.133 -1.471 -2.28 -2.10", "Si10 -0.020 -0.070 4.377 +3.08 -0.15", "Si11 -0.023 -0.016 -4.398 +3.09 -1.10", "Si12 2.979 -0.438 -1.470 +3.08 -1.01", "Si13 -0.241 2.636 2.895 +3.08 -0.06", "Si14 2.955 -0.387 1.429 +3.08 -0.10", "Si15 1.127 -2.794 1.426 +3.08 -0.09", "N16 2.762 1.307 -1.464 -2.32 -0.46", "Si17 -0.214 2.646 -2.960 +3.08 -1.00", "Si18 1.193 -2.822 -1.469 +3.09 -1.05", "Si19 -2.233 -1.571 -2.909 +3.09 -1.01"]}, "references": {"Mg_Si(-2)": "One Mg lies on a 4-fold site of Si, with 4 N at 1.94 to 1.95 Å.", "P_Si(+1)": "One P lies on a 4-fold site of Si, with 4 N at 1.65 to 1.66 Å."}, "primitive_cell_Å": ["0.0000 0.0000 -2.9061", "3.8027 -6.5865 0.0000", "-7.6055 0.0000 0.0000"], "supercell_matrix": [[0, 2, 1], [0, 1, -1], [-4, -1, 0]], "nearest_image_Å": 13.2}, "run_times": ["r²SCAN relaxation in VASP, with core levels and a triplet's single point, 3 runs (168 atoms): 685 to 904 s each on 16 vCPUs (AMD EPYC, Intel Xeon).", "r²SCAN relaxation of the perfect cell in VASP, with core levels and Bader charges (168 atoms): 447 s on 16 vCPUs (AMD EPYC).", "r²SCAN single point in VASP, and its Bader charges in critic2, 4 runs (168 atoms): 211 to 265 s each on 16 vCPUs (AMD EPYC, Intel Xeon).", "r²SCAN single points without a core hole and with each, in VASP, from a semilocal warm-up, 4 runs (168 atoms): 357 to 1,746 s each on 16 vCPUs (AMD EPYC, Intel Xeon).", "HSE06 single point without a core hole, in VASP, from a semilocal warm-up, 4 runs (168 atoms): 534 to 850 s each on 16 vCPUs (AMD EPYC, Intel Xeon).", "HSE06 single point with a core hole, in VASP, from a semilocal warm-up, 7 runs (168 atoms): 758 to 1,141 s each on 16 vCPUs (AMD EPYC, Intel Xeon).", "PBEsol single points without a core hole and with each, in VASP, from a semilocal warm-up, 4 runs (168 atoms): 170 to 381 s each on 16 vCPUs (AMD EPYC, Intel Xeon).", "PBEsol single point without a core hole, in VASP, from a semilocal warm-up (168 atoms): 168 s on 16 vCPUs (AMD EPYC)."]}